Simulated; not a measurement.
{"material": "ScCu on AlN(10-10)", "family": "contacts to nitride semiconductors", "design": {"semiconductor": "AlN", "face": "(10-10)", "contact": "ScCu"}, "name": "ScCu on AlN(10-10)", "semiconductor": "AlN", "semiconductor_face": "(10-10)", "contact": "ScCu", "contact_structure": "relaxed from COD 1523972", "contact_space_group": "Pm-3m", "spin": "none, so any magnetic order is left out", "terminating_element": null, "segregated_element": null, "method": "Periodic cells of alternating semiconductor and contact, each with two interfaces and its own orientation of the contact, which takes the strain. The learned potential PET-MAD chose each cell's endings and arrangement. Our DFT code then relaxed all but the semiconductor's middle in r²SCAN (PAW, 480 eV). A barrier joins r²SCAN's Fermi level to the bulk's HSE06 band edges through the electrostatic potential in that middle, with spin–orbit coupling in the valence edge. It and the interface energy are means of the cell's two interfaces. The interface energy is against the bulk semiconductor and the strained contact, whose strain energy is the learned potential's, at the chemical potentials given, which are in the middle of any range that is left free, and against the pure element for any added atoms. That with no reservoir has each cell at the potentials that favour it least, of those that the two crystals allow. A relaxation has settled once its forces are under 0.12 eV/Å and the next step promises under 0.03 eV, or once they are under 0.35 eV/Å and two steps have gained under 0.03 eV.", "check_against_measurements": {"summary": "This method failed its comparison with measurements on such contacts. Against published electron barriers of 13 contacts on GaN and AlN, it was 1.16 eV off (root mean square), though studies of n-type and p-type layers differ by more than that among themselves. Within one study, the difference between two contacts was 1.00 eV off, which is worse than the 0.42 eV of predicting none. AlGaN₂, BN, most compounds and interface energies are unchecked. That comparison came before the search was made to favour stoichiometric faces, and a rerun of most of its cases was still worse than predicting none. The calculated gaps of GaN and AlN are 3.15 and 5.61 eV, against a measured 3.43 (Liu et al., MRS Proceedings) and 6.02 (Physical Review B 82, 075208, 2010). So these values are this method's, and aren't known to be a real contact's.", "properties": {}}, "notes": ["with one cell, the barrier is that of the arrangement found, and another search could give a different one", "every interface is clean and at 0 K; the search lets the outer 3 to 4 Å of each crystal mix, which for a reactive metal can take up most or all of the contact, as that may be only 11 Å thick", "the search is short and can miss the lowest arrangement, and the barriers have no image lowering or band bending", "the k-mesh is shifted to leave out the zone's centre, so states at a band's very edge aren't sampled; a negative barrier means that the Fermi level lies in the band, and its size is rough", "VASP supplied the band edges' small steps from the k-mesh to the true extrema, and the spin–orbit shift", "in choosing the cells, any more or less N than a stoichiometric face has was priced at whichever end of the semiconductor's range of chemical potentials favours it least"], "electron_barrier_eV": 1.76, "hole_barrier_eV": 3.84, "hse06_band_gap_eV": 5.61, "interface_energy_J_per_m2": 0.29, "interface_energy_with_no_reservoir_J_per_m2": 1.36, "values_are": "means over the cells", "cells_without_a_result": 0, "barrier_standard_error_eV": 0.27, "barrier_standard_error_is": "from the 0.27 eV by which such a contact's cells usually scatter", "chemical_potentials_against_the_elements_eV": {"Al": -1.63, "N": -1.63, "Sc": -0.29, "Cu": -0.29}, "cells": [{"contact_face": "(100)", "contact_strains_percent": [2.4, -4.0], "area_angstrom2": 61.8, "formula": "Al68Cu24N72Sc30", "electron_barrier_eV": 1.76, "hole_barrier_eV": 3.84, "interface_energy_J_per_m2": 0.29, "k_mesh": [4, 4, 1], "largest_force_eV_per_angstrom": 0.081, "relaxation_settled": true, "thickest_mixed_layer_angstrom": 0.0, "contact_atoms": 54, "contact_atoms_over_3.6_angstrom_from_the_semiconductors": 38, "structure_from_the_learned_potential": {"lattice_angstrom": [[6.212, 0.0, 0.0], [0.0, 9.947, 0.0], [-1.569, 2.486, 38.726]], "species": ["Sc", "Sc", "Sc", "Sc", "Sc", "Sc", "Cu", "Cu", "Cu", "Cu", "Cu", "Cu", "Sc", "Sc", "Sc", "Sc", "Sc", "Sc", "N", "N", "Al", "Al", "N", "N", "N", "N", "N", "N", "Al", "Al", "Al", "Al", "Al", "Al", "Al", "N", "N", "Al", "N", "N", "N", "N", "N", "N", "Al", "Al", "Al", "Al", "Al", "N", "Al", "N", "Al", "N", "Al", "N", "Al", "N", "Al", "N", "Al", "N", "Al", "N", "Al", "N", "Al", "N", "Al", "N", "Al", "N", "Al", "N", "Al", "N", "Al", "N", "Al", "N", "Al", "N", "Al", "N", "Al", "N", "Al", "N", "Al", "N", "Al", "N", "Al", "N", "Al", "N", "Al", "N", "Al", "N", "Al", "N", "Al", "N", "Al", "N", "Al", "N", "Al", "N", "Al", "N", "Al", "N", "Al", "N", "Al", "N", "Al", "N", "Al", "N", "Al", "N", "Al", "N", "Al", "N", "Al", "Al", "Al", "Al", "N", "N", "N", "N", "N", "N", "Al", "N", "N", "Al", "Al", "Al", "Al", "Al", "Al", "Al", "N", "N", "N", "N", "N", "N", "Al", "Al", "N", "N", "Sc", "Sc", "Sc", "Sc", "Sc", "Sc", "Cu", "Cu", "Cu", "Cu", "Cu", "Cu", "Sc", "Sc", "Sc", "Sc", "Sc", "Sc", "Cu", "Cu", "Cu", "Cu", "Cu", "Cu", "Sc", "Sc", "Sc", "Sc", "Sc", "Sc", "Cu", "Cu", "Cu", "Cu", "Cu", "Cu"], "cartesian_positions_angstrom": [[4.669, 9.489, -16.147], [1.559, 5.971, -16.189], [4.679, 2.588, -16.078], [4.665, 5.666, -16.092], [1.574, 2.808, -15.998], [1.563, 9.42, -16.008], [3.289, 7.622, -15.022], [6.046, 7.624, -15.021], [3.138, 0.987, -14.302], [6.201, 0.984, -14.3], [2.919, 5.167, -13.928], [0.199, 5.168, -13.927], [4.662, 3.146, -13.051], [1.561, 7.399, -13.045], [1.555, 2.982, -12.991], [4.666, 7.032, -12.896], [6.206, 0.104, -11.57], [3.111, 0.104, -11.57], [3.1, 7.903, -11.367], [0.002, 7.903, -11.367], [3.076, 4.977, -11.292], [0.029, 4.976, -11.292], [3.098, 3.01, -11.285], [0.003, 3.009, -11.285], [4.658, 5.563, -10.388], [1.552, 0.599, -10.339], [4.658, 0.596, -10.332], [1.552, 5.536, -10.324], [1.552, 7.444, -10.281], [4.657, 2.47, -10.268], [4.658, 7.484, -10.266], [1.552, 2.468, -10.24], [1.552, 9.955, -8.53], [4.658, 4.983, -8.527], [4.658, 9.962, -8.523], [4.658, 3.088, -8.529], [1.552, 8.054, -8.536], [1.552, 4.974, -8.501], [4.659, 8.06, -8.524], [1.552, 3.082, -8.508], [3.109, 5.574, -7.643], [6.206, 5.573, -7.644], [-0.001, 0.594, -7.634], [3.104, 0.595, -7.634], [0.002, 7.467, -7.606], [3.104, 7.468, -7.606], [3.108, 2.488, -7.599], [6.208, 2.488, -7.599], [3.106, 0.014, -5.818], [3.105, 8.062, -5.841], [3.108, 4.988, -5.818], [3.107, 3.09, -5.838], [6.212, 0.014, -5.817], [6.212, 8.062, -5.841], [6.21, 4.988, -5.818], [6.211, 3.09, -5.838], [1.553, 7.475, -4.931], [1.553, 5.576, -4.931], [1.553, 2.501, -4.931], [1.553, 0.602, -4.931], [4.659, 7.475, -4.931], [4.659, 5.576, -4.931], [4.659, 2.501, -4.931], [4.659, 0.602, -4.931], [4.659, 0.014, -3.138], [4.659, 8.062, -3.138], [4.659, 4.988, -3.138], [4.659, 3.089, -3.138], [1.553, 0.014, -3.138], [1.553, 8.062, -3.138], [1.553, 4.988, -3.138], [1.553, 3.089, -3.138], [3.106, 7.475, -2.242], [3.106, 5.576, -2.242], [3.106, 2.501, -2.242], [3.106, 0.602, -2.242], [6.212, 7.475, -2.242], [6.212, 5.576, -2.242], [6.212, 2.501, -2.242], [6.212, 0.602, -2.242], [6.212, 0.014, -0.448], [6.212, 8.062, -0.448], [6.212, 4.988, -0.448], [6.212, 3.089, -0.448], [3.106, 0.014, -0.448], [3.106, 8.062, -0.448], [3.106, 4.988, -0.448], [3.106, 3.089, -0.448], [4.659, 7.475, 0.448], [4.659, 5.576, 0.448], [4.659, 2.501, 0.448], [4.659, 0.602, 0.448], [1.553, 7.475, 0.448], [1.553, 5.576, 0.448], [1.553, 2.501, 0.448], [1.553, 0.602, 0.448], [1.553, 0.014, 2.242], [1.553, 8.062, 2.242], [1.553, 4.988, 2.242], [1.553, 3.089, 2.242], [4.659, 0.014, 2.242], [4.659, 8.062, 2.242], [4.659, 4.988, 2.242], [4.659, 3.089, 2.242], [6.212, 7.475, 3.138], [6.212, 5.576, 3.138], [6.212, 2.501, 3.138], [6.212, 0.602, 3.138], [3.106, 7.475, 3.138], [3.106, 5.576, 3.138], [3.106, 2.501, 3.138], [3.106, 0.602, 3.138], [3.106, 0.014, 4.931], [3.106, 8.062, 4.931], [3.106, 4.988, 4.931], [3.106, 3.089, 4.931], [6.212, 0.014, 4.931], [6.212, 8.062, 4.931], [6.212, 4.988, 4.931], [6.212, 3.089, 4.931], [1.555, 7.475, 5.818], [1.554, 5.577, 5.838], [1.553, 2.501, 5.817], [1.552, 0.602, 5.841], [4.657, 7.475, 5.818], [4.657, 5.577, 5.838], [4.659, 2.501, 5.817], [4.659, 0.602, 5.841], [1.557, 4.976, 7.6], [4.657, 4.976, 7.6], [1.552, 9.956, 7.606], [4.662, 9.955, 7.605], [4.66, 3.082, 7.634], [1.554, 3.082, 7.634], [1.559, 8.061, 7.643], [4.656, 8.061, 7.643], [6.212, 5.571, 8.509], [3.107, 0.601, 8.522], [0.002, 7.463, 8.501], [0.001, 0.596, 8.535], [3.106, 5.577, 8.53], [3.107, 2.503, 8.524], [3.107, 7.472, 8.528], [0.001, 2.496, 8.53], [0.002, 4.954, 10.24], [3.109, 9.973, 10.265], [3.108, 4.956, 10.267], [0.003, 9.932, 10.279], [0.003, 8.023, 10.325], [3.107, 3.082, 10.333], [0.001, 3.085, 10.339], [3.109, 8.05, 10.39], [1.548, 5.496, 11.285], [4.665, 5.496, 11.285], [4.692, 7.46, 11.29], [1.526, 7.461, 11.291], [4.665, 0.445, 11.366], [1.549, 0.444, 11.366], [1.561, 2.593, 11.574], [4.657, 2.594, 11.574], [3.108, 9.518, 12.891], [0.007, 5.466, 12.995], [0.003, 9.88, 13.04], [3.113, 5.627, 13.056], [4.854, 7.655, 13.926], [1.366, 7.655, 13.928], [1.584, 3.47, 14.304], [4.648, 3.471, 14.305], [4.491, 0.168, 15.018], [1.731, 0.167, 15.019], [0.007, 1.961, 16.013], [6.223, 5.297, 16.004], [3.109, 8.16, 16.092], [3.117, 5.077, 16.087], [0.003, 8.461, 16.188], [3.113, 2.03, 16.146], [4.784, 3.582, 17.691], [4.567, 0.224, 17.661], [4.669, 6.744, 17.893], [1.435, 3.582, 17.691], [1.649, 0.224, 17.662], [1.545, 6.745, 17.895], [3.106, 1.902, 19.364], [3.107, 8.528, 19.363], [3.105, 5.08, 19.367], [6.212, 1.796, 19.366], [6.213, 8.54, 19.361], [6.211, 5.121, 19.365], [4.778, 3.581, 21.036], [4.563, 0.223, 21.061], [4.668, 6.744, 20.831], [1.429, 3.582, 21.036], [1.643, 0.22, 21.061], [1.541, 6.745, 20.829]]}, "structure_relaxed_in_r2scan": {"lattice_angstrom": [[6.212, 0.0, 0.0], [0.0, 9.947, 0.0], [-1.556, 2.437, 38.596]], "species": ["Sc", "Sc", "Sc", "Sc", "Sc", "Sc", "Cu", "Cu", "Cu", "Cu", "Cu", "Cu", "Sc", "Sc", "Sc", "Sc", "Sc", "Sc", "N", "N", "Al", "Al", "N", "N", "N", "N", "N", "N", "Al", "Al", "Al", "Al", "Al", "Al", "Al", "N", "N", "Al", "N", "N", "N", "N", "N", "N", "Al", "Al", "Al", "Al", "Al", "N", "Al", "N", "Al", "N", "Al", "N", "Al", "N", "Al", "N", "Al", "N", "Al", "N", "Al", "N", "Al", "N", "Al", "N", "Al", "N", "Al", "N", "Al", "N", "Al", "N", "Al", "N", "Al", "N", "Al", "N", "Al", "N", "Al", "N", "Al", "N", "Al", "N", "Al", "N", "Al", "N", "Al", "N", "Al", "N", "Al", "N", "Al", "N", "Al", "N", "Al", "N", "Al", "N", "Al", "N", "Al", "N", "Al", "N", "Al", "N", "Al", "N", "Al", "N", "Al", "N", "Al", "N", "Al", "N", "Al", "Al", "Al", "Al", "N", "N", "N", "N", "N", "N", "Al", "N", "N", "Al", "Al", "Al", "Al", "Al", "Al", "Al", "N", "N", "N", "N", "N", "N", "Al", "Al", "N", "N", "Sc", "Sc", "Sc", "Sc", "Sc", "Sc", "Cu", "Cu", "Cu", "Cu", "Cu", "Cu", "Sc", "Sc", "Sc", "Sc", "Sc", "Sc", "Cu", "Cu", "Cu", "Cu", "Cu", "Cu", "Sc", "Sc", "Sc", "Sc", "Sc", "Sc", "Cu", "Cu", "Cu", "Cu", "Cu", "Cu"], "cartesian_positions_angstrom": [[4.663, 9.626, -16.056], [1.556, 6.071, -16.137], [4.665, 2.752, -16.019], [4.662, 5.776, -16.055], [1.559, 2.96, -15.972], [1.557, 9.529, -15.888], [3.297, 7.713, -14.978], [6.027, 7.713, -14.978], [3.142, 1.102, -14.277], [6.185, 1.1, -14.277], [2.906, 5.165, -13.928], [0.205, 5.165, -13.928], [4.66, 3.229, -13.006], [1.555, 7.376, -13.068], [1.554, 3.056, -12.977], [4.661, 6.946, -12.888], [6.21, 0.098, -11.616], [3.109, 0.098, -11.616], [3.102, 7.916, -11.336], [0.005, 7.916, -11.336], [3.074, 5.007, -11.289], [0.033, 5.006, -11.289], [3.104, 3.046, -11.235], [0.003, 3.046, -11.235], [4.66, 5.588, -10.364], [1.553, 0.599, -10.344], [4.659, 0.592, -10.34], [1.554, 5.553, -10.3], [1.553, 7.458, -10.292], [4.659, 2.463, -10.269], [4.659, 7.507, -10.274], [1.553, 2.468, -10.247], [1.553, 9.958, -8.561], [4.659, 4.989, -8.55], [4.659, 9.965, -8.554], [4.659, 3.089, -8.51], [1.553, 8.061, -8.523], [1.553, 4.978, -8.517], [4.659, 8.068, -8.509], [1.553, 3.083, -8.492], [3.111, 5.575, -7.632], [6.207, 5.575, -7.632], [0.001, 0.596, -7.634], [3.105, 0.596, -7.634], [0.002, 7.473, -7.618], [3.104, 7.473, -7.618], [3.109, 2.489, -7.609], [6.209, 2.489, -7.609], [3.106, 0.014, -5.836], [3.105, 8.061, -5.831], [3.108, 4.989, -5.831], [3.107, 3.09, -5.827], [6.212, 0.014, -5.836], [6.212, 8.061, -5.831], [6.21, 4.989, -5.831], [6.211, 3.09, -5.827], [1.553, 7.475, -4.931], [1.553, 5.576, -4.931], [1.553, 2.501, -4.931], [1.553, 0.602, -4.931], [4.659, 7.475, -4.931], [4.659, 5.576, -4.931], [4.659, 2.501, -4.931], [4.659, 0.602, -4.931], [4.659, 0.014, -3.138], [4.659, 8.062, -3.138], [4.659, 4.988, -3.138], [4.659, 3.089, -3.138], [1.553, 0.014, -3.138], [1.553, 8.062, -3.138], [1.553, 4.988, -3.138], [1.553, 3.089, -3.138], [3.106, 7.475, -2.242], [3.106, 5.576, -2.242], [3.106, 2.501, -2.242], [3.106, 0.602, -2.242], [6.212, 7.475, -2.242], [6.212, 5.576, -2.242], [6.212, 2.501, -2.242], [6.212, 0.602, -2.242], [6.212, 0.014, -0.448], [6.212, 8.062, -0.448], [6.212, 4.988, -0.448], [6.212, 3.089, -0.448], [3.106, 0.014, -0.448], [3.106, 8.062, -0.448], [3.106, 4.988, -0.448], [3.106, 3.089, -0.448], [4.659, 7.475, 0.448], [4.659, 5.576, 0.448], [4.659, 2.501, 0.448], [4.659, 0.602, 0.448], [1.553, 7.475, 0.448], [1.553, 5.576, 0.448], [1.553, 2.501, 0.448], [1.553, 0.602, 0.448], [1.553, 0.014, 2.242], [1.553, 8.062, 2.242], [1.553, 4.988, 2.242], [1.553, 3.089, 2.242], [4.659, 0.014, 2.242], [4.659, 8.062, 2.242], [4.659, 4.988, 2.242], [4.659, 3.089, 2.242], [6.212, 7.475, 3.138], [6.212, 5.576, 3.138], [6.212, 2.501, 3.138], [6.212, 0.602, 3.138], [3.106, 7.475, 3.138], [3.106, 5.576, 3.138], [3.106, 2.501, 3.138], [3.106, 0.602, 3.138], [3.106, 0.014, 4.931], [3.106, 8.062, 4.931], [3.106, 4.988, 4.931], [3.106, 3.089, 4.931], [6.212, 0.014, 4.931], [6.212, 8.062, 4.931], [6.212, 4.988, 4.931], [6.212, 3.089, 4.931], [1.555, 7.474, 5.832], [1.554, 5.576, 5.828], [1.553, 2.5, 5.836], [1.552, 0.6, 5.832], [4.657, 7.474, 5.832], [4.658, 5.576, 5.828], [4.659, 2.5, 5.836], [4.659, 0.6, 5.832], [1.556, 4.973, 7.61], [4.656, 4.973, 7.61], [1.551, 9.956, 7.62], [4.661, 9.956, 7.62], [4.659, 3.079, 7.634], [1.552, 3.079, 7.634], [1.558, 8.058, 7.633], [4.654, 8.058, 7.633], [6.212, 5.565, 8.494], [3.106, 0.603, 8.511], [0.0, 7.461, 8.518], [-0.0, 0.596, 8.525], [3.106, 5.572, 8.512], [3.106, 2.5, 8.554], [3.106, 7.472, 8.551], [-0.0, 2.493, 8.561], [0.0, 4.948, 10.248], [3.106, 9.987, 10.277], [3.106, 4.944, 10.27], [0.0, 9.938, 10.294], [0.0, 8.033, 10.304], [3.106, 3.073, 10.34], [0.0, 3.08, 10.344], [3.106, 8.068, 10.367], [1.551, 5.524, 11.238], [4.661, 5.524, 11.238], [4.691, 7.484, 11.293], [1.522, 7.484, 11.293], [4.663, 0.448, 11.339], [1.549, 0.448, 11.339], [1.555, 2.578, 11.615], [4.657, 2.578, 11.615], [3.107, 9.428, 12.893], [0.001, 5.529, 12.982], [0.001, 9.851, 13.072], [3.107, 5.7, 13.012], [4.861, 7.639, 13.93], [1.353, 7.639, 13.93], [1.579, 3.559, 14.28], [4.636, 3.56, 14.281], [4.476, 0.216, 14.99], [1.738, 0.216, 14.99], [0.002, 2.034, 15.9], [6.213, 5.407, 15.98], [3.107, 8.226, 16.062], [3.108, 5.201, 16.026], [0.001, 8.517, 16.146], [3.107, 2.131, 16.058], [4.798, 3.642, 17.583], [4.541, 0.316, 17.575], [4.657, 6.797, 17.874], [1.416, 3.642, 17.583], [1.674, 0.316, 17.575], [1.558, 6.798, 17.874], [3.108, 1.99, 19.302], [3.108, 8.592, 19.301], [3.107, 5.13, 19.306], [6.213, 1.855, 19.303], [6.214, 8.569, 19.301], [6.213, 5.17, 19.304], [4.802, 3.632, 21.024], [4.543, 0.308, 21.029], [4.661, 6.799, 20.732], [1.413, 3.632, 21.024], [1.671, 0.307, 21.029], [1.554, 6.799, 20.731]]}}], "notes_on_the_results": {"notes": ["the search could add or remove atoms at the chemical potentials given, as if from a reservoir, and the interface energy includes what that gained; had the two crystals been their only source, with pure elements left over, the same cells would give 1.36 J/m², or less if those elements reacted in turn"]}, "run_times": ["structure search with the learned potential PET-MAD (194 atoms): 949 s on 16 vCPUs (AMD EPYC).", "r²SCAN relaxation in our DFT code (194 atoms): 362 s on 16 vCPUs (Intel Xeon).", "r²SCAN single point in our DFT code (194 atoms): 2,000 s on 16 vCPUs (Intel Xeon)."]}